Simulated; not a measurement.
{"formula": "La2ZnCoO6", "space_group": "R-3", "property": "orbital make-up of the electronic states", "method": {"name": "r²SCAN+U (U = 2.3 eV on Co), with Löwdin's projections of the states", "program": "our DFT code", "known_error": "In our tests on eleven compounds of Cr to Ni, VASP's U, which acts on other orbitals than our DFT code's, gave the d states 1 to 9 points more of the valence edge, in one made the lowest empty state another band's, and moved the d states' centre up by up to 0.4 eV and the anion's p down by up to 0.6 in the five where those were compared, while another choice of orbitals often changes a share by 10 to 60% of itself."}, "notes": ["Our DFT code projects the states on free atoms' orbitals, made orthogonal by Löwdin's method, and our own script averages over energy, so counts and shares are approximate.", "A shell's centre is the mean energy of the middle 80% of its filled states, over all its element's atoms, and its marks are the means around their 10% and 90% points. Its count includes its share of the bonds, so a formally empty shell has one too.", "What a shell has below the lowest energy that is counted, as in the 2s bands of N, O and F, is left out, so its count can be short.", "In our tests against measurement (in arXiv:1505.05245 and arXiv:2007.11150), r²SCAN put the d states of Zn and Cd 1.6 to 3.2 eV too high.", "Energies are from the valence-band top, and states are counted down to −12 eV, or −17 for Zn 3d. A shell may have gaps between its marks, so its centre is a mean and needn't be a level. Weight in a distant band can pull a mark far out, and the centre too.", "The U lowers the filled states of the shell that it acts on and raises the empty ones, so these figures depend on its size.", "The shares of the highest filled and the lowest empty state are means over any states that are degenerate with them. Those within 0.3 eV can differ, since a flatter band nearby can outweigh that state.", "The rest of the states lies in shells that aren't named, such as most elements' outer s, or in no orbital, as between the atoms. Most metals' empty p shells aren't projected on, so their neighbours' counts and shares take in part of that weight.", "The d shell of La is wide enough to take in part of the neighbours' states, so its weight in the filled states can be too high.", "The f shell of La is empty in the free atom, so its count is mixed in from other states, and its weight in the filled states depends much on the projection.", "The remaining notes are on the crystal's structure and ground state.", "In our tests on oxides, the gap in r²SCAN with a U missed measured ones by 0.5 eV on average, and was about as often too wide as too narrow.", "r²SCAN+U can choose the wrong magnetic order, or give one to a crystal that really has none."], "caution": "The crystal's structure or ground state is in some doubt; see the notes after the results.", "values": {"filled_shells": {"La 5d": {"electrons_per_atom": 1.1, "centre_eV": -2.6, "lower_mark_eV": -5.1, "upper_mark_eV": -0.8}, "La 4f": {"electrons_per_atom": 0.2, "centre_eV": -1.74, "lower_mark_eV": -4.4, "upper_mark_eV": -0.6}, "Zn 3d": {"electrons_per_atom": 9.9, "centre_eV": -4.73, "lower_mark_eV": -5.7, "upper_mark_eV": -2.0}, "Co 3d": {"electrons_per_atom": 6.9, "centre_eV": -3.37, "lower_mark_eV": -5.5, "upper_mark_eV": -0.5}, "O 2p": {"electrons_per_atom": 4.9, "centre_eV": -2.24, "lower_mark_eV": -5.2, "upper_mark_eV": -0.5}}, "shares_within_0.3_eV_of_the_valence_band_top_percent": {"O 2p": 73, "Co 3d": 15, "Zn 3d": 7, "La 5d": 2, "La 4f": 1, "the rest": 2}, "shares_within_0.3_eV_of_the_conduction_band_bottom_percent": {"Co 3d": 50, "O 2p": 37, "La 5d": 1, "La 4f": 1, "Zn 3d": 1, "the rest": 10}, "shares_of_the_highest_filled_state_percent": {"O 2p": 86, "Zn 3d": 10, "Co 3d": 1, "La 5d": 1, "the rest": 2}, "shares_of_the_lowest_empty_state_percent": {"Co 3d": 50, "O 2p": 34, "La 5d": 1, "La 4f": 1, "Zn 3d": 1, "the rest": 13}}, "structure": {"cell": {"a": 5.52, "c": 13.184}, "sites": [["La", "6c", 0, 0, 0.2507], ["Zn", "3a", 0, 0, 0], ["Co", "3b", 0, 0, 0.5], ["O", "18f", 0.0161, 0.449, 0.2478]], "relaxed_in": "r²SCAN+U (U = 2.3 eV on Co)", "starting_structure": "a calculated one from the Open Quantum Materials Database"}, "ground_state": {"method": "r²SCAN+U", "program": "our DFT code", "energy_above_hull_meV_per_atom": 0, "magnetic_order": "antiferromagnetic"}, "notes_on_the_results": {"notes": ["The remaining notes are on the crystal's structure and ground state.", "The crystal's relaxation moved far from the starting structure.", "The crystal's relaxation began in space group P-1 with 10 atoms in the primitive cell, and ended within 0.03 Å of the higher symmetry of space group R-3.", "The electrons with a U may settle in several states, and this is the lowest that a search found in this cell."]}, "run_times": {"this_property": ["Our DFT code, r²SCAN+U single point with density of states (20 atoms, 108 k-points, 1,008-point k-mesh for the density of states, spin-polarised): 3.9 min on 16 vCPUs (AMD EPYC)."]}}